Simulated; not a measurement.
{"formula": "BaZrWN4", "space_group": "P2_1/m", "property": "band gap under pressure", "method": {"name": "r²SCAN, from cells of slightly less and more volume with the shape and atoms relaxed, at 0 K", "program": "dft", "known_error": "In our tests of r²SCAN on nine mostly stiff crystals without moments, the gap's dE/d ln V was on average 1.0 eV from the measured one and its dE/dP 7 meV per GPa, though a soft crystal's error per GPa can be many times that."}, "notes": ["The slopes leave out spin–orbit coupling, which can change them.", "The remaining notes are on the crystal's structure and ground state.", "The gap in r²SCAN is typically 20 to 30% too narrow, by our tests."], "caution": "Some of these results are doubtful; see the notes after them.", "values": {"gap_slope_with_pressure_meV_per_GPa": -10.0, "gap_slope_with_log_volume_eV": 0.7, "least_direct_gap_slope_with_log_volume_eV": 0.49, "hydrostatic_bulk_modulus_GPa": 70.5}, "structure": {"cell": {"a": 5.772, "b": 5.906, "c": 7.399, "beta": 108.72}, "sites": [["Ba", "2e", 0.2191, 0.25, 0.4386], ["Zr", "2e", 0.3191, 0.25, 0.9673], ["W", "2e", 0.7728, 0.25, 0.8462], ["N", "2e", 0.001, 0.25, 0.077], ["N", "2e", 0.9729, 0.25, 0.6933], ["N", "4f", 0.4559, 0.5122, 0.177]], "relaxed_in": "r²SCAN", "starting_structure": "a calculated one from the Alexandria database"}, "ground_state": {"method": "r²SCAN", "program": "dft", "energy_above_hull_meV_per_atom": 52, "band_gap_eV": 2.2, "band_gap_with_spin_orbit_eV": 2.2, "magnetic_order": "none"}, "notes_on_the_results": {"notes": ["With 2% less and more volume (steps of 0.02 in ln V), and the shape and atoms relaxed, the pressure changes by +1.48 and −1.34 GPa, which is a bulk modulus of 70.5 GPa. Each 1% of volume changes a by 0.26%, b by 0.46% and c by 0.14%, and the angles too.", "The r²SCAN gap changes by −12 meV when squeezed and by +17 meV when stretched, so dE/d ln V is 0.70 eV and dE/dP is −10.0 meV per GPa.", "The least direct gap changes by −7 meV when squeezed and by +12 meV when stretched, so its dE/d ln V is 0.49 eV and its dE/dP is −6.9 meV per GPa. The two sides differ, so that slope is rough.", "A slope of under 1 eV in the volume is within the method's error, so even its sign is unsure."]}, "run_times": {"this_property": ["r²SCAN relaxation in a fixed cell, 9 runs (14 atoms, 160 k-points): from 13 s (4 steps) to 22 s (6 steps) on 16 vCPUs (AMD EPYC), summing to 2.7 min.", "r²SCAN single point with band energies, 3 runs (14 atoms): from 16 s (40 k-points, bands at 49 k-points) to 19 s (40 k-points, bands at 53 k-points) on 4 vCPUs (AMD EPYC), summing to 52 s.", "Together these used 46 vCPU-minutes."]}}